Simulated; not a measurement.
{"formula": "LaSc2Zn3", "space_group": "P4/mmm", "property": "electric field gradients and quadrupole couplings", "method": {"name": "r²SCAN", "program": "dft", "known_error": "In our tests on 74 crystals, none a known magnet or with a U, 83 quadrupole couplings lay typically 10% from the measured ones, but small ones can be far off, and in four salts with nearly degenerate d orbitals Fe's Mössbauer splittings were mostly 1.6 to 3 times too large."}, "notes": ["The gradients are for atoms at rest. Vzz is the tensor's principal value of largest size. A coupling is the size of eQVzz/h, for the isotope's tabulated quadrupole moment Q (Stone, IAEA, INDC(NDS)-0833, 2021). A site's number counts its element's sites in the structure's order.", "The gradients are those of the magnetic state, whose order, uneven filling of the orbitals or slight distortion can give a site a gradient or an asymmetry that the structure's symmetry forbids. Where it makes a site's atoms differ, the largest is given. An NQR line leaves out the hyperfine field of that order, which would split it."], "caution": "Some of these results are doubtful; see the notes after them.", "structure": {"cell": {"a": 3.434, "c": 10.601}, "sites": [["La", "1a", 0, 0, 0], ["Sc", "2g", 0, 0, 0.3471], ["Zn", "1d", 0.5, 0.5, 0.5], ["Zn", "2h", 0.5, 0.5, 0.2056]], "relaxed_in": "r²SCAN", "starting_structure": "a calculated one from the Alexandria database"}, "values": {"sites": {"La": {"Vzz_1e21_V_per_m2": -15.5, "asymmetry": 0.0, "isotope": "139La", "quadrupole_coupling_size_MHz": 77.3, "highest_NQR_line_MHz": 16.6}, "Sc": {"Vzz_1e21_V_per_m2": 0.72, "asymmetry": 0.0, "Vzz_axis": "along c", "isotope": "45Sc", "quadrupole_coupling_size_MHz": 3.84, "highest_NQR_line_MHz": 0.822}, "Zn1": {"Vzz_1e21_V_per_m2": -0.38, "asymmetry": 0.0, "isotope": "67Zn", "quadrupole_coupling_size_MHz": 1.13, "highest_NQR_line_MHz": 0.34}, "Zn2": {"Vzz_1e21_V_per_m2": -0.41, "asymmetry": 0.0, "isotope": "67Zn", "quadrupole_coupling_size_MHz": 1.2, "highest_NQR_line_MHz": 0.359}}}, "ground_state": {"method": "r²SCAN", "program": "dft", "energy_above_hull_meV_per_atom": 29, "magnetic_order": "ferromagnetic", "kind_of_order_is_decided_in_this_method": false}, "notes_on_the_results": {"notes": ["At La, Zn1 and Zn2, a coarser mesh of k-points may change the gradient by up to a quarter, or by 0.04 × 10²¹ V/m² where it is small.", "The remaining notes are on the crystal's structure and ground state.", "The magnetic order is undecided, since the lowest states are too close to rank with confidence. DFT often gives a metal weak moments that the real one lacks, so this one's may not be real."]}, "run_times": {"this_property": ["r²SCAN single point with electric field gradients, 2 runs (6 atoms, spin-polarised): 26 s (1,452 k-points) and 45 s (3,240 k-points) on 16 vCPUs (AMD EPYC)."]}}